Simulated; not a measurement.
{"formula": "Nb3Ir", "space_group": "Pm-3n", "property": "lattice thermal conductivity", "of": {"temperature_K": 600}, "method": {"name": "the phonons' Boltzmann equation with three-phonon, four-phonon and isotope scattering but none by electrons, and wave-like tunnelling between branches, on forces from r²SCAN", "program": "The DFT code, phono3py 4.13 and FourPhonon 1.3, with our own scripts for the force constants", "known_error": "In our test on six metals, against the lattice's part in published calculations that have the electrons' scattering, three came within 15% and three were about 2 to 4 times too high, and four carbides and nitrides that we checked for their high values were 4 to 9 times too high."}, "notes": ["The conductivity is a mean over directions, for the perfect lattice as it is at 0 K, whether or not that survives to this temperature.", "The force constants were fitted to the forces in 62 randomly displaced supercells, without the long-range forces of Born charges, which need a gap.", "In r²SCAN the crystal has no gap, or one of under 0.1 eV. Heat that electrons carry, which is most of a good metal's, is left out, and so is their scattering of phonons. In our test, InAs, InSb and black phosphorus, whose calculated gaps are under 0.1 eV, came within 13% of their measured conductivities. Cu, TiC and θ-TaN came within 15% of the lattice's part in published calculations that have that scattering, but W was 4 times as high. Al was about 2 to 3.5 times as high as published even without it.", "The strongest bonds set the cubic forces' share, which says little of a loosely held atom.", "The carriers' medians are weighted by the heat that each mode carries, and that of the free path needn't be the product of the other two. These medians follow whichever modes still carry the heat, so more scattering can raise them.", "Branches are counted from the lowest at each wavevector.", "The phonons' mesh has 1,331 wavevectors, and a listed mode's share of the heat is that of all its equivalent wavevectors together. The modes nearest Γ also stand for the longer waves that the mesh misses, so their shares, and those of the lowest frequencies, depend on the mesh.", "Tunnelling between branches is in the conductivity, and is left out of the shares of the heat and of the medians. Tunnelling isn't calculated again for any figure in grains, with one isotope or without four-phonon scattering.", "The grains' walls are taken to scatter every phonon.", "The heat capacity and the diffusivity too are the vibrations' alone.", "The supercells' electrons are smeared by 0.2 eV, which weakens any anomaly that comes from the Fermi surface.", "Wavevectors q are in the reciprocal axes of the conventional cell.", "The values leave out spin–orbit coupling."], "caution": "Some of these results are doubtful; see the notes after them.", "values": {"conductivity_W_per_m_K": 16, "isotopically_pure_conductivity_W_per_m_K": 16, "conductivity_in_100_nm_grains_W_per_m_K": 12, "lattice_thermal_diffusivity_mm2_per_s": 6.8, "isochoric_heat_capacity_MJ_per_m3_K": 2.39, "heat_carriers": {"median_free_path_nm": 28, "median_speed_km_per_s": 2.6, "median_lifetime_ps": 12, "percent_of_heat_capacity_that_carries_half_the_heat": 5.3}, "frequency_below_which_heat_is_carried_cm-1": {"50%": 102, "90%": 205}, "percent_of_heat_by_frequency_cm-1": {"0 to 25": 6, "25 to 50": 14, "50 to 75": 12, "75 to 100": 17, "100 to 125": 8, "125 to 150": 8, "150 to 175": 14, "175 to 200": 10, "200 to 225": 5, "225 to 250": 2, "over 250": 4}, "percent_of_heat_by_branch": {"1": 19, "2": 14, "3": 18, "4": 3, "5": 1, "6": 1, "7 to 24": 44}, "modes_that_carry_the_most_heat": [{"branch": 3, "at": "q = (1/11, 1/11, 0)", "equivalent_wavevectors": 12, "frequency_cm-1": 46, "speed_km_per_s": 5.3, "lifetime_ps": 45, "percent_of_heat": 3.6}, {"branch": 3, "at": "q = (1/11, 0, 0)", "equivalent_wavevectors": 6, "frequency_cm-1": 36, "speed_km_per_s": 5.9, "lifetime_ps": 41, "percent_of_heat": 2.3}, {"branch": 2, "at": "q = (1/11, 0, 0)", "equivalent_wavevectors": 6, "frequency_cm-1": 17, "speed_km_per_s": 2.8, "lifetime_ps": 160, "percent_of_heat": 2.0}, {"branch": 1, "at": "q = (1/11, 0, 0)", "equivalent_wavevectors": 6, "frequency_cm-1": 17, "speed_km_per_s": 2.8, "lifetime_ps": 160, "percent_of_heat": 2.0}, {"branch": 3, "at": "q = (2/11, 1/11, 1/11)", "equivalent_wavevectors": 24, "frequency_cm-1": 77, "speed_km_per_s": 4.6, "lifetime_ps": 21, "percent_of_heat": 1.9}, {"branch": 1, "at": "q = (1/11, 1/11, 0)", "equivalent_wavevectors": 12, "frequency_cm-1": 23, "speed_km_per_s": 2.7, "lifetime_ps": 85, "percent_of_heat": 1.7}, {"branch": 3, "at": "q = (1/11, 1/11, 1/11)", "equivalent_wavevectors": 8, "frequency_cm-1": 55, "speed_km_per_s": 5.0, "lifetime_ps": 39, "percent_of_heat": 1.6}, {"branch": 3, "at": "q = (2/11, 1/11, 0)", "equivalent_wavevectors": 24, "frequency_cm-1": 73, "speed_km_per_s": 4.9, "lifetime_ps": 13, "percent_of_heat": 1.4}], "heat_capacity_weighted_anharmonic_linewidth_percent_of_frequency": 0.5, "cubic_forces_at_classical_thermal_displacements_percent_of_harmonic": 14, "four_phonon_percent_of_heat_carrying_phonons_scattering": 9, "tunnelling_percent_of_conductivity": 3}, "structure": {"cell": {"a": 5.149}, "sites": [["Nb", "6c", 0.25, 0, 0.5], ["Ir", "2a", 0, 0, 0]], "relaxed_in": "r²SCAN", "starting_structure": "a measured one from the Crystallography Open Database"}, "ground_state": {"method": "r²SCAN", "program": "dft", "energy_above_hull_meV_per_atom": 0, "magnetic_order": "none"}, "notes_on_the_results": {"notes": ["Its phonons live so long that scattering by electrons, which is left out, may well dominate. So the conductivity may be several times too high, and fall too fast with temperature.", "The conductivity would be 11% higher without four-phonon scattering, and 4% lower in the relaxation-time approximation.", "Our own correction for the longest sound waves, which phono3py's mesh samples poorly, gives 6% of the conductivity.", "A separate calculation of its harmonic spectrum, by frozen waves, found no imaginary mode at its own wavevectors."]}, "run_times": {"this_property": ["Drawing of randomly displaced supercells: 1 s on 4 vCPUs (AMD EPYC).", "r²SCAN single point, 66 runs: from 14 s (24 atoms, 60 k-points) to 83 s (40 atoms, 36 k-points) on 16 vCPUs, summing to 41 min.", "phono3py and FourPhonon, phonon Boltzmann transport with three-phonon scattering and randomly sampled four-phonon processes, after a fit of force constants to given forces (8 atoms, 1,331 three-phonon q-points): 61 s on 16 vCPUs (Intel Xeon).", "Together these used 11 vCPU-hours."]}}